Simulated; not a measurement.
{"formula": "RbLiOsBr6", "space_group": "P312", "property": "orbital make-up of the electronic states", "method": {"name": "r²SCAN+rVV10, with Löwdin's projections of the states", "program": "our DFT code", "known_error": "In our tests on 61 crystals, our DFT code and VASP agreed within 0.05 eV on a centre and 1 point on a share nine times in ten, but another choice of orbitals often changes a share by 10 to 60% of itself, and typically moves a centre by 0.1 eV, or by 0.3 for an early metal's d and 0.7 for a metal's p."}, "notes": ["Our DFT code projects the states on free atoms' orbitals, made orthogonal by Löwdin's method, and our own script averages over energy, so counts and shares are approximate.", "A shell's centre is the mean energy of the middle 80% of its filled states, over all its element's atoms, and its marks are the means around their 10% and 90% points. Its count includes its share of the bonds, so a formally empty shell has one too.", "Energies are from the valence-band top, and states are counted down to −12 eV, or −17 for Rb 4p and Br 4p. A shell may have gaps between its marks, so its centre is a mean and needn't be a level. Weight in a distant band can pull a mark far out, and the centre too.", "The shares of the highest filled and the lowest empty state are means over any states that are degenerate with them. Those within 0.3 eV can differ, since a flatter band nearby can outweigh that state.", "The rest of the states lies in shells that aren't named, such as most elements' outer s, or in no orbital, as between the atoms. Most metals' empty p shells aren't projected on, so their neighbours' counts and shares take in part of that weight.", "These states are calculated without spin–orbit coupling, which would split Br 4p, Os 5d and Rb 4p.", "The remaining notes are on the crystal's structure and ground state.", "Without a U, the gap in r²SCAN+rVV10 of a compound with moments on an open d shell can be several times too narrow.", "With spin–orbit coupling a gap in r²SCAN+rVV10 is usually too narrow, so it needn't be nearer the real one than the gap without.", "The magnetic orders were compared without spin–orbit coupling, which is strong on Os, and can change which is lowest.", "r²SCAN+rVV10 can choose the wrong magnetic order, or give one to a crystal that really has none."], "caution": "The crystal's structure or ground state is in some doubt; see the notes after the results.", "values": {"filled_shells": {"Rb 4p": {"electrons_per_atom": 6.0, "centre_eV": -10.55, "lower_mark_eV": -10.6, "upper_mark_eV": -10.5}, "Os 5d": {"electrons_per_atom": 6.3, "centre_eV": -3.26, "lower_mark_eV": -4.9, "upper_mark_eV": -0.3}, "Br 4p": {"electrons_per_atom": 5.4, "centre_eV": -2.72, "lower_mark_eV": -4.8, "upper_mark_eV": -1.3}}, "shares_within_0.3_eV_of_the_valence_band_top_percent": {"Os 5d": 64, "Br 4p": 34, "the rest": 2}, "shares_within_0.3_eV_of_the_conduction_band_bottom_percent": {"Os 5d": 69, "Br 4p": 28, "the rest": 3}, "shares_of_the_highest_filled_state_percent": {"Os 5d": 61, "Br 4p": 37, "the rest": 1}, "shares_of_the_lowest_empty_state_percent": {"Os 5d": 70, "Br 4p": 26, "the rest": 3}}, "structure": {"cell": {"a": 6.682, "c": 7.565}, "sites": [["Rb", "1a", 0, 0, 0], ["Li", "1d", "1/3", "2/3", 0.5], ["Os", "1f", "2/3", "1/3", 0.5], ["Br", "6l", 0.3751, 0.0198, 0.6918]], "relaxed_in": "r²SCAN+rVV10", "starting_structure": "a calculated one from the Alexandria database"}, "ground_state": {"method": "r²SCAN+rVV10", "program": "our DFT code", "energy_above_hull_meV_per_atom": 73, "magnetic_order": "antiferromagnetic", "kind_of_order_is_decided_in_this_method": false}, "notes_on_the_results": {"notes": ["The highest energy at which Rb 4p holds most of the states is −10.49 eV, and the next band begins 4.80 eV above that.", "The remaining notes are on the crystal's structure and ground state.", "The magnetic order is undecided, since the lowest states are too close to rank with confidence.", "The gap depends on the order: in r²SCAN+rVV10 and on the same k-points, another state, with a net moment of 2.0 μB per formula unit, has a gap that is 0.06 eV narrower.", "By the formula's charges, its Os has four 5d electrons, and in an octahedron spin–orbit coupling usually leaves such an ion with no moment (J = 0). So the real crystal may well have no moments on Os, and no order of them. In our tests K₂OsBr₆ and Ba₂YIrO₆ kept their moments even with the coupling, though both are really non-magnetic (Warzanowski et al., doi:10.1103/PhysRevB.108.125120, 2023; and Hammerath et al., arXiv:1707.06027, 2017)."]}, "run_times": {"this_property": ["Our DFT code, r²SCAN+rVV10 single point with density of states, 2 runs (18 atoms, 400-point k-mesh for the density of states, spin-polarised): 2.9 min (75 k-points) and 3.7 min (147 k-points) on 16 vCPUs (Intel Xeon)."]}}